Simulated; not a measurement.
{"formula": "AgScMo2O8", "space_group": "P-3m1", "property": "relaxed structure and formation energy", "method": {"name": "r²SCAN", "program": "dft", "known_error": "On oxides and halides in our tests, it missed measured formation enthalpies by 0.07 eV per atom and volumes by 1% on average. Its competing phases and elements may have used one too. Put on one zero, their energies agreed within 0.13 meV per atom in nine of ten, but about one magnetic run in fifty ended in another state."}, "notes": ["A learned potential took the relaxation's first steps, and DFT finished it. No distortion of lower symmetry was looked for, except any that an order of spins or orbitals brings, so the crystal may be unstable against one.", "The hull is built from a list of measured and predicted phases of these elements, in the same method. Most of those were relaxed by a learned potential and then loosely by DFT, which in a few left the potential's cell as it was.", "In our tests the cohesive energies of 22 transition metals missed by 0.4 eV per atom on average, and a compound carries its elements' errors in proportion.", "A label such as O1 counts that element's sites, in the structure's order.", "The formation energy is relative to fcc Ag, hcp Sc (ferromagnetic in r²SCAN, unlike the real metal; the moments lower that metal by about 40 meV per Sc atom), bcc Mo and O₂ molecules.", "Our list of phases has no other structure of this formula, so none was compared.", "r²SCAN puts Cu's and Ag's filled d levels too high, so such a compound's gap is typically 0.8 to 1.5 eV too narrow, and can close."], "values": {"formation_energy_eV_per_atom": -2.248, "energy_above_hull_meV_per_atom": 24, "cohesive_energy_eV_per_atom": 5.66, "band_gap_eV": 3.2, "gap_is_direct": false, "least_direct_gap_eV": 3.21, "density_g_per_cm3": 4.2, "volume_Å3_per_atom": 15.58, "magnetic_order": "none", "dimensions_of_bonding": 3, "is_polar": false, "nearest_neighbours_Å": {"Mo–O": 1.71, "Sc–O": 2.09, "Ag–O": 2.54}, "neighbours": {"Ag": "6 O at 2.54 Å", "Sc": "6 O at 2.09 Å [ScO₆ octahedron, angles 87 to 93°]", "Mo": "4 O (1 at 1.71 and 3 at 1.79 Å) [MoO₄ tetrahedron]", "O1": "1 Mo at 1.71 Å", "O2": "1 Mo at 1.79 Å, 1 Sc at 2.09 Å (Mo–O–Sc 161°) and 1 Ag at 2.54 Å"}, "shortest_distances_of_other_pairs_Å": {"Ag–Sc": 3.2, "Ag–Mo": 3.62, "Sc–Mo": 3.82}, "lowest_mixture_of_other_formulas": [{"formula": "Sc2Mo3O12", "space_group": "Pbcn", "share_of_atoms": 0.708, "formation_energy_eV_per_atom": -2.667, "structure_is_from": "the Materials Project"}, {"formula": "Ag2MoO4", "space_group": "Fd-3m", "share_of_atoms": 0.292, "formation_energy_eV_per_atom": -1.314, "structure_is_from": "the Materials Project"}], "energy_above_that_mixture_meV_per_atom": 24}, "structure": {"cell": {"a": 5.808, "c": 6.399}, "sites": [["Ag", "1a", 0, 0, 0], ["Sc", "1b", 0, 0, 0.5], ["Mo", "2d", "1/3", "2/3", 0.2128], ["O", "2d", "1/3", "2/3", 0.9452], ["O", "6i", 0.1648, 0.8352, 0.3014]], "relaxed_in": "r²SCAN", "before_relaxation": {"source": "a calculated one from the Alexandria database", "space_group": "P-3m1", "cell": {"a": 5.907, "c": 6.523}, "sites": [["Ag", "1a", 0, 0, 0], ["Sc", "1b", 0, 0, 0.5], ["Mo", "2d", "1/3", "2/3", 0.2179], ["O", "2d", "1/3", "2/3", 0.9513], ["O", "6i", 0.1643, 0.8357, 0.3048]]}}, "notes_on_the_results": {"notes": ["Through its 6 O, Ag shares faces with 2 Sc, and corners with 6 Mo. Through its 6 O, Sc shares faces with 2 Ag, and corners with 6 Mo. Through its 4 O, Mo shares corners with 3 Ag and 3 Sc.", "No moments survive from a start with parallel spins.", "The band gap is indirect, from a point near k = (0.25, 0, 0.05) to Γ. The least direct gap lies at Γ. Here k is in the reciprocal axes of the conventional cell."]}, "run_times": {"relaxation_and_ground_state": ["The learned potential PET-MAD, first guess at the structure, which DFT may not use (12 atoms): 11 s on 4 vCPUs (Intel Xeon).", "r²SCAN single point, 2 runs (12 atoms): 13 s (4×4×4 k-mesh, spin-polarised) and 15 s (288 k-points) on 4 vCPUs (AMD EPYC).", "r²SCAN relaxation (12 atoms, 4×4×4 k-mesh, 6 steps): 9 s on 4 vCPUs (AMD EPYC).", "r²SCAN single point with band energies, 2 runs (12 atoms, 4×4×4 k-mesh): 9 s (bands at 23 k-points) and 15 s (bands at 57 k-points) on 4 vCPUs (AMD EPYC).", "Together these used 4.8 vCPU-minutes."]}}